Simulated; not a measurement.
{"formula": "Zr3Al3N", "space_group": "Fd-3m", "property": "orbital make-up of the electronic states", "method": {"name": "r²SCAN, with Löwdin's projections of the states", "program": "our DFT code", "known_error": "In our tests on 61 crystals, our DFT code and VASP agreed within 0.05 eV on a centre and 1 point on a share nine times in ten, but another choice of orbitals often changes a share by 10 to 60% of itself, and typically moves a centre by 0.1 eV, or by 0.3 for an early metal's d and 0.7 for a metal's p."}, "notes": ["Our DFT code projects the states on free atoms' orbitals, made orthogonal by Löwdin's method, and our own script averages over energy, so counts and shares are approximate.", "A shell's centre is the mean energy of the middle 80% of its filled states, over all its element's atoms, and its marks are the means around their 10% and 90% points. Its count includes its share of the bonds, so a formally empty shell has one too.", "What a shell has below the lowest energy that is counted, as in the 2s bands of N, O and F, is left out, so its count can be short.", "Energies are from the Fermi level, and states are counted down to −12 eV. A shell may have gaps between its marks, so its centre is a mean and needn't be a level. Weight in a distant band can pull a mark far out, and the centre too.", "Densities of states are of both spins, and are converged to about 5%, except beside narrow peaks and in dips. Those at the Fermi level are averaged over about 0.1 eV, so beside a steep edge they take in its tail.", "The rest of the states lies in shells that aren't named, such as most elements' outer s, or in no orbital, as between the atoms. Most metals' empty p shells aren't projected on, so their neighbours' counts and shares take in part of that weight."], "values": {"filled_shells": {"Zr 4d": {"electrons_per_atom": 2.9, "centre_eV": -2.13, "lower_mark_eV": -5.3, "upper_mark_eV": -0.3}, "Al 3p": {"electrons_per_atom": 2.3, "centre_eV": -3.47, "lower_mark_eV": -7.5, "upper_mark_eV": -0.8}, "N 2p": {"electrons_per_atom": 4.1, "centre_eV": -4.54, "lower_mark_eV": -5.6, "upper_mark_eV": -3.3}}, "states_at_the_fermi_level_per_eV_per_atom": 0.47, "mean_states_per_eV_per_atom_in_ranges_from_the_fermi_level": {"−1.5 to 0 eV": 0.57, "−0.3 to 0 eV": 0.52, "0 to 0.3 eV": 0.49, "0 to 1.5 eV": 0.41}, "shares_at_the_fermi_level_percent": {"Zr 4d": 69, "Al 3p": 19, "N 2p": 4, "the rest": 8}, "states_at_the_fermi_level_per_eV_per_atom_of_its_element": {"Zr 4d": 0.76, "Al 3p": 0.21, "N 2p": 0.12}}, "structure": {"origin_choice": 2, "cell": {"a": 12.261}, "sites": [["Zr", "48f", 0.4402, 0.125, 0.125], ["Al", "16c", 0, 0, 0], ["Al", "32e", 0.2094, 0.2094, 0.2094], ["N", "16d", 0.5, 0.5, 0.5]], "relaxed_in": "r²SCAN", "starting_structure": "a calculated one from the Alexandria database"}, "ground_state": {"method": "r²SCAN", "program": "our DFT code", "energy_above_hull_meV_per_atom": 38, "magnetic_order": "none"}, "notes_on_the_results": {"notes": ["Within 1.5 eV of the Fermi level the density of states, per eV and atom and averaged over about 0.1 eV, is highest (0.76) at −0.30 eV. It stays above half of that from −1.38 to +0.33 eV. Within 1.5 eV of the Fermi level it is lowest (0.21) at the lower end of that range."]}, "run_times": {"this_property": ["Our DFT code, r²SCAN single point with density of states (28 atoms, 5×5×5 k-mesh, 10×10×10 k-mesh for the density of states): 27 s on 16 vCPUs (AMD EPYC)."]}}